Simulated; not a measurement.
{"material": "A free film of polar orthorhombic (Pca2₁) Hf0.5Zr0.5O2 with (101) faces, 4 layers of cations thick, at its crystal's own lattice, bare", "series": ["A free film of polar orthorhombic (Pca2₁) Hf0.5Zr0.5O2 with (101) faces, at its crystal's own lattice, bare. What changes is the thickness.", "A free film of a compound in the phase polar orthorhombic (Pca2₁) with (101) faces, 4 layers of cations thick, at its crystal's own lattice, bare. What changes is the compound.", "A free film of Hf0.5Zr0.5O2 with faces that come from the fluorite cube's {110}, 4 layers of cations thick, at its crystal's own lattice, bare. What changes is the phase and its face.", "A free film of polar orthorhombic (Pca2₁) Hf0.5Zr0.5O2 with (101) faces, 4 layers of cations thick, at its crystal's own lattice. What changes is what cancels the polarisation's bound charge."], "method": "Plane-wave PAW DFT in VASP 6.6.1, with static nuclei and a 600 eV cutoff, on a neutral periodic film of Zr4Hf4O16 with 14 Å of vacuum and a dipole correction. It was cut from the crystal's r²SCAN+rVV10 structure (indexed on a cell of 5.248, 5.039 and 5.061 Å at 90.0°, 90.2° and 90.0°), with a face of 5.039 × 7.304 Å at 90.0°. Hf and Zr fill alternate planes, which cross the film. Energies are on a 2×1 k-mesh that is shifted off Γ. Levels are on a 2×2 one with Γ, which can miss a band's edge, and so are HSE06's energies, as differences from r²SCAN+rVV10's. One-shot HSE06 is HSE06's energy and levels on r²SCAN+rVV10's orbitals, without self-consistency. There is no vibrational energy, substrate or electrode. The learned potential PET-MAD, with an electrostatic term of ours, relaxed 474 arrangements of a face on 1 cut between the layers of cations, with the inside held, and then 10 whole films. It also relaxed 9 starts made from the forms that like films take at another thickness or strain, in a smaller cell or in a like compound, or from its own with Hf and Zr exchanged. With steps from PET-MAD, r²SCAN+rVV10 relaxed 3 structures, and this is the lowest that keeps the phase. The others ended +0.03 and -0.79 eV from it. No larger cell was searched, and no other phase unless this film or a like one fell into it. Every atom was free, with no symmetry. The other functionals' values are single points on that structure and on its crystal's. By our own marks, a film keeps its phase if at most a twentieth of its middle layers' bonds break, as few are new, and as vectors they lie within 0.35 Å of the crystal's on average. A bond that moves by over 1.2 Å counts as broken.", "known_errors": ["r²SCAN+rVV10's bare surface energies, as means over Wulff shapes, against 17 measured on oxides, nearly all by calorimetry on powders: 28% off on average (our mark is 25%), and 7 are too large in size; the changes between them are 79% off (mark 50%), and 37 of 49 go the right way. This missed our marks. The measurements disagree too: monoclinic ZrO2 has 3.45 J/m² by its heat of solution (Radha et al., 2009), and 1.93 by that of adsorbing water (Drazin and Castro, 2015).", "r²SCAN+rVV10's shifts of the outer atoms, against 18 from diffraction on TiO2, Al2O3, MgO and ZnO: 64% off on average (our mark is 40%), and 12 are too large in size; 16 of 18 have the right sign. This missed our marks.", "The crystals' ionisation energies in HSE06, one-shot or self-consistent, against 9 from photoemission on oxides and GaN: 7% off on average (our mark is 10%), and 3 are too large in size; the changes between them are 71% off (mark 50%), and 24 of 27 go the right way. This missed our marks.", "A search with twice the effort, from another seed, found a lower form, by over 0.02 J/m², in 0 of 40 bare films that keep their phase. The largest gain was 0.00 J/m², or 0% of their mean surface energy.", "The records give the forms so found, but a film with no such start may have missed as much.", "In PBEsol, Quantum ESPRESSO's energies for each area differ from VASP's by 1.1% on average, in 82 of our bare films.", "On average over the 306 of our bare Hf0.5Zr0.5O2 films that had both, one-shot HSE06 differs from self-consistent HSE06 by 0.2% in the energy for each area, +0.05 eV (+0.6%) in the ionisation energy and +0.13 eV (+2.4%) in the gap."], "doubts": ["Some of these results are doubtful; see the notes after them."], "thickness_at_the_crystal's_density_nm": 0.73, "r²SCAN+rVV10_phase": "Of the 31 bonds that its middle has as cut, it has broken 0, and it has made 1 new. As vectors they lie 0.30 Å from the crystal's. The coordination there is 6.5. So it keeps its phase. It is only metastable, as another film that was found lies 0.79 eV a cell (99 meV per cation) lower in r²SCAN+rVV10, at the same lattice. Of the 31 bonds that that one's middle has as cut, it has broken 8, and it has made 4 new. As vectors they lie 0.80 Å from the crystal's. The coordination there is 6.4. So it has left its phase, as it was cut.", "energies": {"about": "The film's energy over that of its crystal, for the area of its two faces, so it's their mean.", "excess_energy_J_per_m2": {"r²SCAN+rVV10": 2.073, "r²SCAN": 1.835, "PBEsol": 1.706, "LDA": 1.916, "one-shot HSE06": 1.696, "HSE06": 1.69, "spread_as_percent_of_the_main_value": 18}, "the_compound's_usual_phase": "monoclinic (P2₁/c)", "the_film's_energy_over_that_phase's_crystal_meV_per_cation": {"r²SCAN+rVV10": 1229.3, "r²SCAN": 1108.7, "PBEsol": 1035.0, "LDA": 1143.9, "one-shot HSE06": 1040.3, "HSE06": 1037.2}, "its_own_crystal's_part_of_that_meV_per_cation": {"r²SCAN+rVV10": 38.7, "r²SCAN": 54.6, "PBEsol": 55.2, "LDA": 43.3, "one-shot HSE06": 66.1, "HSE06": 66.5}}, "r²SCAN+rVV10_stress": {"about": "The film's stress beyond its crystal's, as the mean of its two faces. It's positive where a face would shrink, and x is along the cell's first axis.", "excess_stress_N_per_m": {"xx": -3.12, "yy": 2.01, "xy": -0.16}}, "r²SCAN+rVV10_polarisation": {"the_crystal's_bound_charge_by_formal_charges": "0.87 e on each face of the cell (38 μC/cm²), positive on the bottom", "cations'_mean_shift_against_the_anions_along_x_y_and_the_normal_A": {"in_the_crystal": [0.0, -0.211, -0.197], "in_the_film's_middle": [0.008, -0.181, -0.089]}, "about_that_shift": "The film's is the crystal's, plus the mean change in each middle cation's offset from the centre of the 8 anions that are its nearest in the unstrained crystal.", "that_shift_in_the_middle_along_the_crystal's_as_percent_of_it": 67}, "levels_eV": {"the_top's_vacuum_over_the_bottom's": {"r²SCAN+rVV10": 0.95, "r²SCAN": 0.95, "PBEsol": 0.87, "LDA": 0.87, "HSE06": 1.0}, "about_the_edges": "Against the vacuum beside each face. The film's own edges are its last filled and first empty levels, wherever in the film they lie. The crystal's edges are those of the bulk, placed by the mean potential at the middle layers' cations, so they leave out surface states and confinement.", "the_film's_own_edges": {"r²SCAN+rVV10": {"top": {"ionisation_energy": 6.29, "electron_affinity": 2.83}, "bottom": {"ionisation_energy": 5.35, "electron_affinity": 1.88}, "gap": 3.46}, "one-shot HSE06": {"top": {"ionisation_energy": 7.05, "electron_affinity": 2.49}, "bottom": {"ionisation_energy": 6.11, "electron_affinity": 1.55}, "gap": 4.57}, "HSE06": {"top": {"ionisation_energy": 7.0, "electron_affinity": 2.63}, "bottom": {"ionisation_energy": 6.0, "electron_affinity": 1.62}, "gap": 4.38}}, "the_crystal's_edges": {"r²SCAN+rVV10": {"top": {"ionisation_energy": 6.86, "electron_affinity": 2.36}, "bottom": {"ionisation_energy": 5.92, "electron_affinity": 1.42}, "gap": 4.5}, "one-shot HSE06": {"top": {"ionisation_energy": 7.61, "electron_affinity": 1.89}, "bottom": {"ionisation_energy": 6.67, "electron_affinity": 0.95}, "gap": 5.72}, "HSE06": {"top": {"ionisation_energy": 7.6, "electron_affinity": 1.96}, "bottom": {"ionisation_energy": 6.59, "electron_affinity": 0.96}, "gap": 5.63}}}, "r²SCAN+rVV10_structure": {"about": "Coordinations are Hoppe's effective ones, with their weighted bond lengths. An anion's charge is Bader's, with its hydrogens'. A face's anions are those down to 1.2 Å under its outer layer of cations.", "space_group_within_0.05_A": "P1", "its_cut_leaves_two_like_faces": false, "the_crystal": {"coordination": 6.8, "bond_A": 2.139, "bader_charge_e": 2.67, "anions": ["4 O on 3 cations at 2.11 Å, -1.33 e", "4 O on 4 cations at 2.18 Å, -1.34 e"]}, "layers_of_cations_from_the_top": {"coordination": [4.8, 6.3, 6.6, 5.2], "bond_A": [2.055, 2.12, 2.128, 2.062], "bader_charge_e": [2.58, 2.66, 2.65, 2.57]}, "spacings_between_them_A": [1.525, 2.13, 1.324], "their_changes_from_the_crystal's_percent": [-16.1, 17.1, -27.2], "each_face's_anions_and_any_foreign_ones_inside": {"top": ["2 O on 2 cations at 1.99 Å, -1.25 e", "3 O on 3 cations at 2.12 Å, -1.30 e"], "bottom": ["1 O on 2 cations at 1.99 Å, -1.25 e", "3 O on 3 cations at 2.14 Å, -1.32 e"]}, "cell_A": [[5.039, 0.0, 0.0], [0.0, 7.304, 0.0], [0.0, 0.0, 20.3]], "fractional_positions": {"O": "0.9197 0.0224 0.6560; 0.5634 0.5038 0.6272; 0.4642 0.0455 0.6156; 0.0562 0.6299 0.6148; 0.0668 0.2796 0.5640; 0.4667 0.7740 0.5330; 0.5535 0.2835 0.5254; 0.9338 0.8878 0.5249; 0.0003 0.5428 0.4619; 0.4979 0.5373 0.4447; 0.5392 0.0276 0.4427; 0.0596 0.1378 0.4383; 0.0043 0.8155 0.3734; 0.4872 0.7855 0.3531; 0.4339 0.2802 0.3524; 0.9235 0.4049 0.3440", "Hf": "0.7350 0.2513 0.6160; 0.2937 0.5171 0.5494; 0.7298 0.7700 0.4452; 0.2839 0.0258 0.3677", "Zr": "0.7619 0.8049 0.6142; 0.2717 0.0465 0.5305; 0.7365 0.3047 0.4249; 0.2194 0.5597 0.3720"}}, "notes_on_the_results": {"doubts": ["By formal charges, the crystal's polarisation and any moved ions leave over 11 μC/cm² on each face. So its energy and stress include those of the field and the changed polarisation throughout it, and aren't its faces' own.", "Any faces with which it leaves its phase are passed over, so its faces needn't be those that it has at other thicknesses.", "No barrier towards the lower film was calculated, so this one may only rest on a shoulder on the way there."]}, "run_times": ["a crystal's r²SCAN+rVV10 relaxation in VASP, with steps from PET-MAD, 5 runs (12 to 24 atoms): 246 to 776 s each on 16 vCPUs (AMD EPYC, Intel Xeon).", "a search of the faces with the learned potential PET-MAD, 2 runs (24 atoms): 111 to 286 s each on 16 vCPUs (Intel Xeon).", "a film's r²SCAN+rVV10 relaxation in VASP, with steps from PET-MAD, 3 runs (24 atoms): 309 to 448 s each on 8 vCPUs (AMD EPYC, Intel Xeon).", "relaxations with the learned potential PET-MAD, 3 runs (24 atoms): 27 to 47 s each on 8 vCPUs (AMD EPYC, Intel Xeon).", "a film's single points in VASP, in r²SCAN+rVV10, r²SCAN, PBEsol and the LDA, with Bader's charges by critic2 (24 atoms): 334 s on 8 vCPUs (AMD EPYC).", "a film's one-shot HSE06 single point in VASP, after one in r²SCAN+rVV10 (24 atoms): 172 s on 16 vCPUs (Intel Xeon).", "a film's HSE06 single point in VASP, after one in r²SCAN+rVV10 (24 atoms): 1,622 s on 16 vCPUs (AMD EPYC).", "a crystal's single points in VASP, in r²SCAN+rVV10, r²SCAN, PBEsol and the LDA, with Bader's charges by critic2 (12 atoms): 143 s on 8 vCPUs (Intel Xeon).", "a crystal's one-shot HSE06 single point in VASP, after one in r²SCAN+rVV10, 3 runs (12 atoms): 174 to 288 s each on 8 vCPUs (AMD EPYC).", "a crystal's HSE06 single point in VASP, after one in r²SCAN+rVV10, 3 runs (12 atoms): 929 to 1,161 s each on 32 vCPUs (AMD EPYC).", "a crystal's single points in VASP, in r²SCAN+rVV10, r²SCAN, PBEsol and the LDA, with Bader's charges by critic2, 2 runs (12 atoms): 169 to 322 s each on 16 vCPUs (AMD EPYC)."]}